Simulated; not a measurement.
{"formula": "Co2Ni2Ir", "space_group": "C2/m", "property": "magnetocrystalline anisotropy and orbital moments", "method": {"name": "r²SCAN with spin–orbit coupling, in the projected form, by second variation, summed by tetrahedra, without the spins' canting", "program": "dft", "known_error": "On 20 ferromagnetic metals in our tests, given their measured structures and orders, it had the measured easy direction for 16 and the anisotropy constant within a factor of two for 10, but another order can reverse its sign. r²SCAN has no unique form for spins that can tilt. On 60 random magnets with small cells, in the DFT code but with smearing, older PAW data and coarser k-meshes, the spin–orbit part in its multicollinear form, which we trust less, differed from the projected form's by a median of 21%, and had the other sign for 6."}, "notes": ["The anisotropy field is 2K/M, the magnetic hardness is √(K/μ₀M²), and the bound on the energy product is for a coercivity as large as that field.", "With so heavy an element, second variation can be a third off a self-consistent result.", "The anisotropy is for 0 K, and includes the dipolar energy. We haven't tested the orbital moments against measurements.", "The remaining notes are on the crystal's structure and ground state.", "r²SCAN puts the magnetic metals Cr, Fe and Co too low in energy beside many of their compounds, so one that has been made can seem unstable, most of all where that element is among its competing phases.", "The magnetic orders were compared without spin–orbit coupling, which is strong on Ir, and can change which is lowest.", "r²SCAN can give a metal moments that are too large, or that the real one lacks, and can choose the wrong order."], "structure": {"cell": {"a": 7.942, "b": 3.629, "c": 5.6, "beta": 134.39}, "sites": [["Co", "4i", 0.4017, 0, 0.2078], ["Ni", "4i", 0.1983, 0, 0.6004], ["Ir", "2a", 0, 0, 0]], "relaxed_in": "r²SCAN", "starting_structure": "a calculated one from the Alexandria database"}, "values": {"anisotropy_constant_MJ_per_m3": 9.07, "anisotropy_energy_meV_per_magnetic_atom": 0.82, "easy_axis": "[0.12 0 1]", "direction_is_clear_of_the_k_point_error": true, "anisotropy_field_T": 18, "magnetic_hardness_parameter": 2.67, "bound_on_the_energy_product_kJ_per_m3": 319, "spin_magnetisation_T": 1.27, "orbital_moments_μB": {"spins along [0.12 0 1]": {"Co": 0.102, "Ni": 0.035, "Ir": 0.115}, "spins along [1 0 0.86]": {"Co": 0.099, "Ni": 0.046, "Ir": 0.116}}}, "ground_state": {"method": "r²SCAN", "program": "dft", "energy_above_hull_meV_per_atom": 37, "magnetic_order": "ferromagnetic"}, "notes_on_the_results": {"notes": ["Spin–orbit coupling is added to the collinear state by second variation. In r²SCAN the spin moments within atomic spheres are Co 2.07, Ni 0.82, Ir 0.83 μB. The magnetic atoms are taken to be those of Co and Ni.", "The easiest direction is [0.12 0 1]. Spins along [1 0 0.86] cost 0.82 meV per magnetic atom more, and along b, the hardest, 0.84. The barrier between the first two is K = 9.07 MJ/m³, to within about 0.17 from the k-points and how they are summed.", "In meV per magnetic atom, the energy along [1 0 0.86] less that along [0.12 0 1] is made of +0.80 from spin–orbit coupling in second variation with smearing, +0.02 from removing the smearing and +0.00 from the dipolar fields between the atoms (without a sample's shape). Half the change in each element's spin–orbit energy is Co +0.14, Ni −0.30, Ir +0.89. That splits what two elements cause together equally between them, and would add up to the first part if second order were exact.", "Orbital moments are means over a site's atoms, projected on orthogonalised (Löwdin) atomic orbitals, in second variation, and positive where parallel to the atom's spin.", "The dipolar part is summed over the spin density of the run without spin–orbit coupling. It leaves out each atom's field on itself, taking an atom to be all the points that lie nearest to it.", "In its projected form, r²SCAN sees the spin density only along the direction that is being tested, so a tilt of the spins away from that direction has no exchange field. Symmetry lets the spins cant when they lie along some of these directions. The projected form leaves out the energy of that canting, which can exceed the whole anisotropy, and reverse its sign.", "The finest k-mesh has 6,400 points. The directions' energies are summed on it by tetrahedra, which have no smearing but converge more slowly with the k-mesh. The density, the spin and orbital moments and the elements' shares have a Gaussian smearing of 0.1 eV. The PAW data and the cutoff, of 627 eV, are the defaults of the DFT code."]}, "run_times": {"this_property": ["r²SCAN single point (5 atoms, 800 k-points, spin-polarised): 27 s on 4 vCPUs (Intel Xeon).", "NumPy and SciPy, dipolar sum over the spin density: 2 s on 4 vCPUs (Intel Xeon).", "r²SCAN single point with force-theorem magnetic anisotropy, continued from the converged state (5 atoms, 800 k-points, 6,400-point k-mesh for the non-self-consistent bands, spin-polarised): 5.1 min on 4 vCPUs (Intel Xeon).", "Together these used 22 vCPU-minutes."]}}